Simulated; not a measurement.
{"material": "amorphous Zn₆₉Mg₁₇In₁₄ oxide", "family": "amorphous oxide semiconductors", "design": {"base": "Zn", "second": "In", "second_percent": 14, "third": "Mg", "third_percent": 17, "fourth": null, "fourth_percent": 0}, "nominal_atomic_percent": {"In": 6.76, "Mg": 8.21, "O": 51.69, "Zn": 33.33}, "method": "One cell of this glass, which learned potentials quenched from the melt and DFT then relaxed. One cell's values scatter about the glass's. Springs kept the hot anions from pairing. So fast a quench leaves more disorder than a real glass has, and the composition may really crystallise or unmix. VASP then calculated the cells in r²SCAN+rVV10 at one k-point, without spin. A cell counts as relaxed if no force is over 0.15 eV/Å. A learned potential proposes how the ions follow a strain or a field, and directions in which it slides are pinned. That can leave one cell's modulus a fifth too high. The moduli are Voigt's averages, an upper bound. Neighbours are counted within 1.32 times the cation's usual distance to its three nearest anions, and their means are over the cations. The mean bond length averages each kind of bond's median. The formation energy is from the elements' crystals and molecules, whose runs had their own cutoff and k-meshes, with no correction. The electrons' responses are plain r²SCAN's. ε∞ is from our DFT code, by perturbation theory on a 3×3×3 mesh, with the cells as VASP had relaxed them. The ions' part of κ is VASP's, with Born charges from a finite field at one k-point. The spectrum is VASP's, of independent electrons on a 3×3×3 mesh, with the empty bands raised by HSE06's shift. Tauc's line is fitted where α is 30,000 to 200,000 per cm, and no gap is given where it ends well below the cells' lowest transitions. The index is at 633 nm, from our DFT code's ε∞, with that spectrum's dispersion.", "check_against_measurements": {"summary": "Against measurements on dense films and bulk glasses of oxides and oxynitrides, this method's mean error, and its root-mean-square error in a change, were: density 1% low and 5% (45 cases); Young's modulus 18% low and 21% (29 cases); index 1% high and 3% (34 cases); dielectric constant κ 3% low and 37% (76 cases); Tauc gap 13% low and 23% (31 cases, and 1 with no value). Over amorphous materials of all sorts, they were 1% high and 2% for 50 bond lengths, and 1% high and 13% for 53 coordination numbers. No formation energy or thermal conductivity was compared. Those cases had ε∞ from VASP's finite field at one k-point, so the index and κ with our DFT code's ε∞ haven't been compared with measurements.", "properties": {"density": {"bar": "met", "least_change_taken_as_resolved": "12%"}, "Young's modulus": {"bar": "missed, with an error in a change of 21% (23% among films), against a bar of 11% and 64% for predicting no change", "least_change_taken_as_resolved": "26%"}, "refractive index": {"bar": "missed, with an error in a change of 4.1% among films, against a bar of 3.5% and 19% for predicting no change", "least_change_taken_as_resolved": "7%"}, "dielectric constant κ": {"bar": "missed, with an error in a change of 37% (45% among films), against a bar of 15% and 90% for predicting no change", "least_change_taken_as_resolved": "57%"}, "mean bond length": {"bar": "missed, with an error in a change of 2.7% among films, against a bar of 2% and 22% for predicting no change", "least_change_taken_as_resolved": "4%"}, "mean coordination number": {"bar": "missed, with an error in a change of 13% (15% among films), against a bar of 10% and 69% for predicting no change", "least_change_taken_as_resolved": "17%"}}}, "atoms_in_the_cell": {"In": 6, "Mg": 8, "O": 50, "Zn": 33}, "density_g_per_cm3": 5.338, "youngs_modulus_gpa": 90.443, "mean_coordination": 4.234, "mean_bond_length_angstrom": 1.999, "formation_energy_ev_per_atom": -1.76, "static_dielectric_constant": 13.822, "refractive_index": 2.114, "bulk_modulus_gpa": 84.805, "shear_modulus_gpa": 34.201, "electronic_dielectric_constant": 4.159, "hse06_gap_between_levels_at_gamma_ev": 2.376, "failures": [], "structure_from_the_learned_potential": {"cubic_cell_side_angstrom": 10.66, "positions_angstrom": {"In": [[9.127, 1.152, 8.552], [4.627, 4.276, 3.382], [10.305, 5.654, 0.122], [3.298, 7.483, 5.494], [8.354, 6.807, 7.296], [8.721, 8.682, 10.122]], "Mg": [[2.704, 4.406, 5.851], [0.874, 10.141, 7.771], [7.754, 3.941, 9.004], [2.462, 6.651, 9.941], [6.548, 9.756, 8.06], [8.33, 3.955, 6.086], [9.707, 7.669, 2.724], [7.441, 5.384, 1.258]], "O": [[2.037, 8.525, 9.408], [7.52, 9.958, 6.408], [0.342, 4.095, 1.365], [4.264, 4.022, 7.074], [6.473, 1.974, 4.637], [0.8, 5.993, 9.095], [1.83, 6.172, 6.461], [6.858, 9.755, 3.559], [9.347, 2.853, 9.717], [1.314, 3.192, 6.768], [3.945, 0.326, 2.85], [4.623, 0.56, 10.431], [4.473, 9.279, 5.074], [4.364, 6.224, 9.658], [5.078, 7.009, 6.488], [5.257, 0.972, 7.134], [2.486, 0.523, 8.168], [7.88, 6.927, 2.402], [7.273, 0.393, 9.301], [1.581, 0.135, 1.095], [2.473, 5.988, 1.127], [9.719, 5.26, 6.638], [3.589, 2.954, 1.792], [5.572, 4.957, 1.634], [8.0, 2.481, 7.33], [9.467, 3.152, 4.632], [7.833, 7.459, 5.353], [1.159, 0.887, 4.288], [6.374, 4.7, 4.611], [7.365, 8.029, 8.705], [2.181, 8.218, 3.7], [10.186, 0.502, 6.754], [7.768, 9.555, 1.049], [5.93, 3.32, 9.693], [10.172, 10.027, 9.363], [6.511, 1.735, 1.815], [8.415, 3.996, 2.152], [10.136, 8.006, 6.865], [3.611, 2.98, 4.711], [9.926, 9.318, 3.854], [9.354, 1.321, 2.269], [4.786, 8.073, 1.816], [4.726, 9.178, 8.249], [2.652, 3.649, 9.607], [7.217, 5.074, 7.466], [3.265, 5.633, 4.216], [10.259, 7.793, 0.734], [1.987, 9.094, 6.422], [0.049, 6.182, 3.588], [8.349, 5.56, 10.204]], "Zn": [[10.06, 4.364, 3.204], [7.295, 6.214, 4.058], [0.853, 9.357, 0.083], [1.95, 6.421, 2.928], [5.58, 1.582, 8.931], [4.457, 6.411, 0.994], [2.232, 3.969, 0.808], [0.054, 6.488, 5.496], [0.571, 4.682, 7.713], [5.76, 0.69, 3.355], [8.523, 10.346, 2.808], [6.353, 8.789, 5.261], [3.459, 9.966, 9.46], [7.875, 2.547, 3.328], [5.644, 5.211, 6.384], [2.275, 2.359, 8.302], [5.224, 7.342, 8.394], [4.946, 2.485, 6.017], [4.381, 4.359, 9.006], [6.57, 0.352, 0.476], [3.819, 9.093, 3.104], [6.592, 8.397, 2.136], [3.319, 1.035, 1.119], [9.264, 9.446, 5.775], [0.457, 0.7, 2.482], [2.891, 1.502, 3.876], [1.189, 7.567, 7.758], [9.418, 2.751, 0.922], [0.086, 2.025, 5.628], [3.805, 10.188, 6.767], [5.433, 3.062, 0.89], [1.135, 9.571, 4.66], [7.201, 1.145, 6.205]]}}, "structure_relaxed_by_dft": {"cubic_cell_side_angstrom": 10.611, "positions_angstrom": {"In": [[9.092, 1.14, 8.486], [4.685, 4.265, 3.449], [10.296, 5.614, 0.173], [3.281, 7.481, 5.466], [8.318, 6.779, 7.288], [8.68, 8.586, 10.077]], "Mg": [[2.678, 4.402, 5.855], [0.842, 10.086, 7.707], [7.754, 3.929, 8.949], [2.469, 6.592, 9.89], [6.481, 9.751, 8.04], [8.202, 3.943, 6.013], [9.693, 7.653, 2.71], [7.405, 5.375, 1.212]], "O": [[2.032, 8.447, 9.372], [7.469, 9.906, 6.4], [0.358, 4.027, 1.396], [4.237, 4.019, 7.072], [6.392, 1.98, 4.617], [0.816, 5.898, 9.072], [1.834, 6.157, 6.431], [6.82, 9.697, 3.57], [9.39, 2.875, 9.608], [1.299, 3.173, 6.746], [3.886, 0.329, 2.8], [4.635, 0.548, 10.359], [4.432, 9.274, 5.024], [4.367, 6.193, 9.62], [5.102, 7.034, 6.417], [5.237, 0.952, 7.126], [2.45, 0.506, 8.129], [7.871, 6.898, 2.369], [7.256, 0.421, 9.267], [1.548, 0.164, 1.039], [2.448, 5.938, 1.116], [9.633, 5.219, 6.571], [3.542, 2.91, 1.901], [5.552, 4.916, 1.662], [7.94, 2.487, 7.295], [9.369, 3.111, 4.599], [7.858, 7.458, 5.333], [1.178, 0.948, 4.227], [6.45, 4.671, 4.646], [7.286, 8.005, 8.667], [2.136, 8.182, 3.669], [10.12, 0.492, 6.685], [7.737, 9.485, 1.04], [5.966, 3.32, 9.704], [10.106, 9.954, 9.294], [6.458, 1.711, 1.846], [8.372, 3.98, 2.09], [10.095, 7.964, 6.878], [3.588, 3.003, 4.724], [9.899, 9.297, 3.825], [9.286, 1.308, 2.21], [4.746, 8.053, 1.77], [4.681, 9.116, 8.188], [2.756, 3.52, 9.65], [7.154, 5.077, 7.474], [3.3, 5.642, 4.206], [10.238, 7.75, 0.742], [1.962, 9.06, 6.378], [0.042, 6.139, 3.573], [8.357, 5.594, 10.125]], "Zn": [[9.996, 4.318, 3.197], [7.349, 6.193, 4.043], [0.84, 9.303, 0.074], [1.941, 6.376, 2.92], [5.575, 1.612, 8.9], [4.433, 6.363, 1.012], [2.232, 3.916, 0.846], [0.059, 6.468, 5.48], [0.471, 4.61, 7.696], [5.671, 0.646, 3.388], [8.467, 10.296, 2.795], [6.29, 8.717, 5.278], [3.436, 9.901, 9.407], [7.807, 2.526, 3.276], [5.599, 5.212, 6.377], [2.27, 2.351, 8.268], [5.26, 7.303, 8.365], [4.88, 2.448, 6.023], [4.416, 4.334, 8.995], [6.571, 0.352, 0.488], [3.756, 9.063, 3.054], [6.551, 8.351, 2.147], [3.305, 0.999, 1.045], [9.184, 9.355, 5.724], [0.438, 0.701, 2.456], [2.842, 1.685, 3.642], [1.194, 7.514, 7.748], [9.38, 2.728, 0.872], [0.077, 2.018, 5.576], [3.757, 10.166, 6.723], [5.379, 3.024, 0.921], [1.15, 9.591, 4.626], [7.18, 1.139, 6.148]]}}, "run_times": ["r²SCAN response to a field in our DFT code, 4 runs (97 to 102 atoms): 24 to 31 s each on one H100."]}